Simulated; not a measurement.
{"formula": "LaGdCu2O2S2", "space_group": "P4mm", "property": "band gap", "method": {"name": "HSE06, without phonons or spin–orbit coupling", "program": "dft", "known_error": "In our tests on 80 compounds of Cu or Ag, HSE06 missed the measured gap by 0.35 eV on average, and was usually too narrow."}, "notes": ["Whether the gap is direct is judged in the zone of the magnetic cell, which is twice as large as the crystal's primitive cell and folds its bands.", "HSE06 with spin–orbit coupling isn't set up here for magnets.", "The remaining notes are on the crystal's structure and ground state.", "r²SCAN binds monovalent Cu in oxides too weakly against divalent Cu and the metal, by about 0.1 eV for each Cu atom in our test against measurement. So it makes Cu₂O unstable against CuO and Cu, though the real one is stable.", "r²SCAN can choose the wrong magnetic order, or give one to a crystal that really has none."], "structure": {"cell": {"a": 3.913, "c": 8.454}, "sites": [["La", "1a", 0, 0, 0], ["Gd", "1b", 0.5, 0.5, 0.2896], ["Cu", "2c", 0.5, 0, 0.6402], ["O", "2c", 0.5, 0, 0.1549], ["S", "1a", 0, 0, 0.4798], ["S", "1b", 0.5, 0.5, 0.808]], "relaxed_in": "r²SCAN", "starting_structure": "a calculated one from the Open Quantum Materials Database"}, "values": {"band_gap_eV": 2.75, "gap_type": "direct", "least_direct_gap_eV": 2.75, "band_gap_with_spin_orbit_eV": null}, "ground_state": {"method": "r²SCAN", "program": "dft", "energy_above_hull_meV_per_atom": 15, "band_gap_eV": 2.01, "magnetic_order": "antiferromagnetic"}, "run_times": {"this_property": ["HSE06 single point with band energies (16 atoms, 32 k-points, bands at 1 k-point, spin-polarised): 27 s on 16 vCPUs (AMD EPYC)."]}}